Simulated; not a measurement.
{"formula": "La2IrAgGa", "space_group": "P2_1/m", "property": "orbital make-up of the electronic states", "method": {"name": "r²SCAN, with Löwdin's projections of the states", "program": "our DFT code", "known_error": "In our tests on 61 crystals, our DFT code and VASP agreed within 0.05 eV on a centre and 1 point on a share nine times in ten, but another choice of orbitals often changes a share by 10 to 60% of itself, and typically moves a centre by 0.1 eV, or by 0.3 for an early metal's d and 0.7 for a metal's p."}, "notes": ["Our DFT code projects the states on free atoms' orbitals, made orthogonal by Löwdin's method, and our own script averages over energy, so counts and shares are approximate.", "A shell's centre is the mean energy of the middle 80% of its filled states, over all its element's atoms, and its marks are the means around their 10% and 90% points. Its count includes its share of the bonds, so a formally empty shell has one too.", "Energies are from the Fermi level, and states are counted down to −12 eV, or −17 for La 5d, Ga 4s and Ga 4p. A shell may have gaps between its marks, so its centre is a mean and needn't be a level. Weight in a distant band can pull a mark far out, and the centre too.", "Densities of states are of both spins, and are converged to about 5%, except beside narrow peaks and in dips. Those at the Fermi level are averaged over about 0.1 eV, so beside a steep edge they take in its tail.", "The rest of the states lies in shells that aren't named, such as most elements' outer s, or in no orbital, as between the atoms. Most metals' empty p shells aren't projected on, so their neighbours' counts and shares take in part of that weight.", "The d shell of La is wide enough to take in part of the neighbours' states, so its weight in the filled states and at the Fermi level can be too high.", "The f shell of La is empty in the free atom, so its count is mixed in from other states, and its weight in the filled states and at the Fermi level depends much on the projection.", "These states are calculated without spin–orbit coupling, which would split Ir 5d."], "structure": {"cell": {"a": 7.554, "b": 4.511, "c": 7.782, "beta": 110.62}, "sites": [["La", "2e", 0.1313, 0.25, 0.3479], ["La", "2e", 0.2777, 0.25, 0.9524], ["Ir", "2e", 0.8713, 0.25, 0.8987], ["Ag", "2e", 0.6561, 0.25, 0.3472], ["Ga", "2e", 0.5444, 0.25, 0.6721]], "relaxed_in": "r²SCAN", "starting_structure": "a calculated one from the Alexandria database"}, "values": {"filled_shells": {"La 5d": {"electrons_per_atom": 2.1, "centre_eV": -2.25, "lower_mark_eV": -5.1, "upper_mark_eV": -0.3}, "La 4f": {"electrons_per_atom": 0.2, "centre_eV": -1.91, "lower_mark_eV": -4.1, "upper_mark_eV": -0.2}, "Ir 5d": {"electrons_per_atom": 8.0, "centre_eV": -2.69, "lower_mark_eV": -3.9, "upper_mark_eV": -1.5}, "Ag 4d": {"electrons_per_atom": 9.7, "centre_eV": -5.17, "lower_mark_eV": -5.5, "upper_mark_eV": -4.6}, "Ga 4s": {"electrons_per_atom": 1.3, "centre_eV": -6.41, "lower_mark_eV": -7.9, "upper_mark_eV": -1.8}, "Ga 4p": {"electrons_per_atom": 2.2, "centre_eV": -2.54, "lower_mark_eV": -5.5, "upper_mark_eV": -0.4}}, "states_at_the_fermi_level_per_eV_per_atom": 0.72, "mean_states_per_eV_per_atom_in_ranges_from_the_fermi_level": {"−1.5 to 0 eV": 0.56, "−0.3 to 0 eV": 0.69, "0 to 0.3 eV": 0.71, "0 to 1.5 eV": 0.79}, "shares_at_the_fermi_level_percent": {"La 5d": 48, "Ga 4p": 20, "Ir 5d": 8, "La 4f": 5, "Ag 4d": 1, "Ga 4s": 1, "the rest": 15}, "states_at_the_fermi_level_per_eV_per_atom_of_its_element": {"La 5d": 0.87, "La 4f": 0.099, "Ir 5d": 0.3, "Ag 4d": 0.054, "Ga 4s": 0.05, "Ga 4p": 0.71}}, "ground_state": {"method": "r²SCAN", "program": "our DFT code", "energy_above_hull_meV_per_atom": 75, "magnetic_order": "none"}, "notes_on_the_results": {"notes": ["Within 1.5 eV of the Fermi level the density of states, per eV and atom and averaged over about 0.1 eV, is highest (1.04) at +1.40 eV. Within 1.5 eV of the Fermi level it is lowest (0.39) at −1.05 eV."]}, "run_times": {"this_property": ["Our DFT code, r²SCAN single point with density of states (10 atoms, 200 k-points, 1,350-point k-mesh for the density of states): 55 s on 16 vCPUs (AMD EPYC)."]}}